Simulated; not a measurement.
{"formula": "Ce3I2Br4", "space_group": "P3m1", "property": "a calculation that gave no result", "of": {"calculation": "magnetocrystalline anisotropy", "settings": {"functional": "r2SCAN", "self-consistent": false}}, "method": {"name": "magnetocrystalline anisotropy, for the crystal as relaxed in r²SCAN+rVV10", "program": "dft"}, "notes": ["The remaining notes are on the crystal's structure and ground state.", "r²SCAN leaves the 4f electron of trivalent Ce at the Fermi level, which can make an insulator a metal. A partly filled 4f shell has several states in r²SCAN, and a calculation can end in one that is up to 0.1 eV per atom above the lowest.", "The ground state leaves out spin–orbit coupling, which may narrow or close its gap.", "Beside the open 4f shell of trivalent Ce, Eu or Yb, the gap in r²SCAN+rVV10 usually opens at the 4f levels, and was 4 to 8 times too narrow in our tests on five oxides.", "r²SCAN+rVV10 can choose the wrong magnetic order, or give one to a crystal that really has none."], "caution": "The crystal's structure or ground state is in some doubt; see the notes after the results.", "structure": {"cell": {"a": 4.13, "c": 22.157}, "sites": [["Ce", "1a", 0, 0, 0], ["Ce", "1a", 0, 0, 0.3594], ["Ce", "1b", "1/3", "2/3", 0.6694], ["I", "1b", "1/3", "2/3", 0.097], ["I", "1b", "1/3", "2/3", 0.9031], ["Br", "1a", 0, 0, 0.5845], ["Br", "1a", 0, 0, 0.7544], ["Br", "1b", "1/3", "2/3", 0.2745], ["Br", "1b", "1/3", "2/3", 0.4443]], "relaxed_in": "r²SCAN+rVV10", "starting_structure": "a calculated one from the Alexandria database"}, "notes_on_the_results": {"notes": ["The anisotropy is not settled, since in r²SCAN the spins don't keep the calculated order.", "The remaining notes are on the crystal's structure and ground state.", "The magnetic order is undecided, since the states that were compared may fill their orbitals differently.", "Relaxing the crystal in its magnetic order failed or led to another order, so its structure is not its own minimum.", "A distortion to a lower symmetry strains the crystal by up to 0.7% and shifts atoms by up to 0.03 Å, which is averaged out in the structure that is given."]}, "run_times": {"this_calculation": ["r²SCAN single point with force-theorem magnetic anisotropy, stopped by an error (18 atoms, 49 k-points, spin-polarised): 6.0 min on 16 vCPUs (AMD EPYC).", "r²SCAN single point (18 atoms, 49 k-points, spin-polarised): 17 min on 16 vCPUs (Intel Xeon).", "Together these used 6.1 vCPU-hours."], "relaxation_and_ground_state": ["The learned potential PET-MAD, first guess at the structure, which DFT may not use (9 atoms): 12 s on 4 vCPUs (Intel Xeon).", "r²SCAN+rVV10 single point, 5 runs (9 atoms, spin-polarised): from 3.0 min (98 k-points, light settings) to 22 min (36 k-points) on 4 vCPUs (Intel Xeon), summing to 52 min.", "r²SCAN+rVV10 single point, 28 runs (spin-polarised): from 74 s (18 atoms, 64 k-points, light settings) to 41 min (9 atoms, 120 k-points) on 16 vCPUs, summing to 5.4 h.", "r²SCAN+rVV10 relaxation, with its SCF unconverged, 13 runs (spin-polarised): from 2.4 min (9 atoms, 36 k-points) to 20 min (18 atoms, 100 k-points) on 16 vCPUs, summing to 1.8 h.", "r²SCAN+rVV10 relaxation, 10 runs (spin-polarised): from 4.0 min (9 atoms, 98 k-points, 5 steps) to 42 min (9 atoms, 200 k-points, 10 steps) on 16 vCPUs (Intel Xeon), summing to 2.5 h.", "r²SCAN+rVV10 relaxation, 7 runs (18 atoms, spin-polarised): from 12 min (49 k-points, 4 steps) to 33 min (100 k-points, 4 steps) on 32 vCPUs, summing to 2.5 h.", "r²SCAN+rVV10 single point (9 atoms, 144 k-points, light settings): 12 s on 4 vCPUs (Intel Xeon).", "r²SCAN+rVV10 relaxation, unconverged (18 atoms, 49 k-points, spin-polarised, 30 steps): 1.9 h on 32 vCPUs (Intel Xeon).", "r²SCAN+rVV10 single point with band energies, 4 runs (18 atoms, spin-polarised): from 7.7 min (36 k-points, bands at 18 k-points) to 41 min (100 k-points, bands at 38 k-points) on 16 vCPUs, summing to 96 min.", "r²SCAN+rVV10+SOC single point with band energies, 2 runs (18 atoms, 36 k-points): 3.0 h (bands at 18 k-points) and 4.0 h (with a search for the band edges over many further k-points) on 16 vCPUs (Intel Xeon).", "Together these used 436 vCPU-hours."]}}